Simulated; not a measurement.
{"material": "amorphous SiO₂/largely crystalline HfO₂ with an oxide layer of 50% La and 50% Sr", "family": "dipole layers between amorphous silica and largely crystalline hafnia", "design": {"dopant": "La", "codopant": "Sr", "share": 50}, "added_cations_1e14_per_cm2": {"La": 3.63, "Sr": 3.63}, "method": "Learned potentials made this structure. NEP89 quenched the two films, and PET-MAD relaxed them, and then, with every mass set to 25 u, melted the middle of the stack at 5000 K, held it at 3200 K for 4.5 ps, cooled it to 1400 K in 9 ps and then to 100 K, and relaxed it. r²SCAN at 500 eV (PAW, Γ point, dipole correction) then relaxed it for up to 12 steps, towards 0.12 eV/Å. Atoms tagged 0 stayed where the potentials put them, and those tagged 2 moved as one body. The undoped stacks' and crystalline oxides' values were calculated beforehand in the DFT code, with the same PAW files. A threshold shift is the vacuum step of a blank, which is the same stack with a layer of HfO₂, less this stack's.", "check_against_measurements": "This method missed its check: for six elements, differences between mean shifts were 0.32 V off, where 0.25 was allowed and predicting no change gives 0.44. That supports a large change's direction, and not its size. The other quantities are unchecked. Measured with Sr alone, in other stacks: the most negative of five caps of unknown dose (Kirsch et al., Applied Physics Letters, 2008), whose shifts were 0.25 to 0.6 V in size (Sivasubramani et al., VLSI Symposium 2007).", "limits": "There is no silicon channel, gate metal or fixed charge, and the layer was put at the interface by hand. The potentials have no explicit long-range electrostatics. PET-MAD's energies favour large dipoles more than r²SCAN's do, so it probably exaggerates differences between layers. The slab's free faces can set its gap. The melt's height is fixed by an assumed volume for each oxide, which the added thickness mostly repeats.", "note": "This is one small glass. Its step scatters from glass to glass by 0.6 to 1.2 V, depending on the layer, so only the mean of many is a prediction. A state's shares are as the DFT code divides it among the atoms, and another division would give other shares.", "zero_of_the_shifts": "The blank only adds HfO₂ to HfO₂, which should shift nothing, yet its vacuum step lies 0.26 ± 0.05 V from that of the stack with no layer, for an unknown cause. So the zero of these shifts is unsure by about that much, and those from the blank were mostly more negative than the measured ones.", "threshold_shift_of_all_cells_V": {"mean": -0.976, "standard_error": 0.083, "cells": 127, "mean_from_the_stack_with_no_layer": -0.716}, "r2SCAN": {"vacuum_step_hafnia_less_silica_eV": -0.163, "slab_gap_eV": 3.868, "highest_filled_state_shares": {"O": 0.96, "Si": 0.0, "Hf": 0.04, "Sr": 0.0, "La": 0.0}, "lowest_empty_state_shares": {"O": 0.59, "Si": 0.11, "Hf": 0.04, "Sr": 0.08, "La": 0.18}, "threshold_shift_V": -1.008, "largest_force_left_eV_per_angstrom": 0.368, "dopants": {"La": {"effective_coordination_number": 5.0, "oxygen_bond_angstrom": 2.42, "share_of_its_oxygens_on_Si": 0.38, "share_of_its_oxygens_on_Hf": 0.62}, "Sr": {"effective_coordination_number": 5.3, "oxygen_bond_angstrom": 2.526, "share_of_its_oxygens_on_Si": 0.57, "share_of_its_oxygens_on_Hf": 0.52}}, "Si_O_Si_bridges": 43, "oxygens_on_one_Si": 10, "O_O_bonds": 0}, "structure_from_the_learned_potentials": {"cell_angstrom": [10.5, 10.5, 29.0], "elements": "O O O O O Si Si O O O O O O O Si O O Si O O O Si Si Si Si O O Si O O O Si O Si O O O O O O O Si O O O Si O Si O O Si Si O O Si O Si O O Si Si O O O Si O Si O O Si O Si Hf Hf Hf Hf Hf O O O O Hf O O Hf O Hf Hf Hf O O O O Hf O Hf O O O O O O O O O O O O O O O Hf Hf O Hf O Hf O O O Hf O Hf O O O O Hf O Hf O Hf Hf Hf O O O O O O O O O Hf O O O Sr La O Sr La O O O O Sr Sr O O La La", "tags": "111011110011111000011110100010110000011011011000010000010010110001100001212121212122212122111222111222212211211212212212111122111111212212212211111111111111111111", "positions_angstrom": [[3.343, 0.353, 11.977], [2.606, 8.677, 10.839], [2.139, 4.565, 9.906], [6.349, 4.383, 5.629], [6.9, 8.949, 9.104], [3.077, 9.197, 12.387], [1.721, 3.97, 11.338], [5.094, 7.606, 11.145], [3.03, 7.819, 5.981], [0.044, 4.913, 8.36], [10.262, 0.2, 10.011], [6.105, 2.984, 12.707], [8.382, 9.711, 11.53], [5.716, 5.166, 11.341], [6.688, 3.258, 14.269], [4.617, 9.996, 6.15], [5.6, 1.878, 5.635], [1.66, 4.864, 8.416], [2.139, 3.711, 7.384], [1.914, 9.016, 13.512], [7.663, 7.1, 11.273], [6.531, 3.773, 11.353], [2.496, 9.218, 9.27], [7.954, 4.515, 5.893], [6.198, 6.623, 10.649], [3.749, 8.804, 8.33], [10.024, 2.492, 7.315], [2.183, 3.877, 5.763], [6.468, 2.937, 9.947], [4.959, 3.397, 7.709], [8.283, 3.509, 14.338], [9.26, 3.254, 11.206], [3.728, 3.622, 5.333], [8.817, 10.15, 6.03], [9.662, 0.844, 5.298], [1.021, 2.878, 5.167], [1.15, 9.013, 8.328], [8.921, 1.795, 11.798], [6.409, 6.342, 9.072], [2.187, 6.271, 7.821], [0.102, 4.012, 11.704], [2.96, 1.275, 10.671], [5.723, 0.973, 8.108], [9.64, 8.261, 9.742], [2.5, 0.341, 9.465], [6.803, 7.678, 8.18], [1.872, 5.429, 5.354], [10.202, 9.527, 8.812], [5.679, 7.827, 7.011], [4.235, 2.042, 10.046], [5.149, 3.364, 6.081], [10.038, 2.383, 5.687], [9.385, 9.998, 7.531], [8.171, 4.303, 7.509], [5.798, 0.552, 6.526], [2.433, 4.743, 12.491], [9.48, 3.697, 8.257], [8.848, 3.365, 5.147], [8.066, 4.25, 11.554], [4.233, 8.568, 6.816], [8.9, 8.13, 11.186], [9.294, 2.989, 9.646], [7.244, 10.468, 6.146], [8.555, 5.945, 5.377], [9.135, 7.288, 6.096], [1.938, 2.348, 11.29], [5.345, 2.368, 8.893], [8.223, 7.359, 7.455], [0.26, 7.228, 6.274], [1.817, 6.752, 6.309], [8.934, 8.699, 5.295], [9.605, 0.34, 11.512], [0.952, 1.363, 23.417], [9.205, 4.886, 19.683], [3.546, 3.113, 22.332], [10.278, 8.976, 14.076], [8.794, 6.613, 22.308], [8.592, 3.022, 20.121], [2.43, 4.862, 22.036], [0.551, 5.115, 19.282], [7.675, 4.864, 22.024], [1.938, 3.796, 16.438], [4.917, 3.117, 23.805], [7.359, 10.108, 23.842], [6.211, 1.362, 23.428], [8.823, 10.102, 20.049], [3.547, 6.615, 22.329], [5.143, 1.645, 16.72], [8.792, 10.113, 22.308], [2.103, 3.111, 23.853], [10.455, 7.398, 15.256], [2.873, 6.649, 20.194], [4.854, 7.062, 15.549], [6.212, 4.863, 23.425], [10.161, 3.113, 23.784], [0.956, 4.861, 23.418], [8.886, 0.985, 17.732], [0.672, 2.755, 15.167], [0.557, 7.92, 18.204], [4.956, 1.369, 21.846], [4.957, 8.363, 21.845], [7.36, 6.613, 23.839], [2.102, 6.614, 23.845], [3.38, 9.952, 20.2], [7.676, 8.362, 22.021], [10.203, 1.366, 21.827], [0.295, 10.187, 15.979], [1.684, 2.772, 18.267], [10.204, 8.367, 21.829], [3.232, 5.043, 17.732], [6.417, 2.303, 18.095], [6.213, 8.361, 23.423], [9.461, 6.707, 16.935], [7.36, 3.114, 23.841], [0.955, 8.364, 23.416], [8.549, 6.715, 20.222], [3.545, 10.116, 22.328], [4.916, 10.116, 23.8], [8.327, 5.303, 17.955], [2.101, 10.114, 23.849], [4.781, 9.535, 18.581], [3.184, 8.43, 18.152], [7.711, 1.339, 19.339], [5.986, 7.832, 18.601], [10.162, 6.614, 23.783], [4.916, 6.615, 23.805], [1.064, 10.386, 19.213], [7.599, 8.463, 19.652], [5.438, 10.132, 16.67], [1.971, 8.415, 19.694], [3.483, 2.413, 15.894], [2.454, 4.784, 19.518], [8.793, 3.114, 22.309], [2.479, 1.409, 19.492], [2.428, 1.366, 22.034], [10.204, 4.862, 21.831], [2.569, 5.162, 15.038], [2.431, 8.367, 22.035], [4.954, 4.868, 21.846], [3.912, 0.952, 18.231], [10.16, 10.119, 23.782], [7.675, 1.363, 22.03], [8.488, 9.755, 14.558], [10.158, 9.86, 17.903], [4.457, 8.906, 13.182], [8.616, 8.492, 17.898], [7.698, 6.905, 15.899], [0.053, 5.084, 14.063], [6.0, 5.762, 17.02], [0.062, 0.201, 12.802], [5.868, 9.846, 10.858], [4.208, 5.793, 13.602], [9.856, 7.796, 12.455], [6.386, 10.256, 19.604], [6.456, 1.848, 15.097], [3.299, 3.107, 20.257], [2.121, 1.067, 14.302], [2.296, 7.165, 16.364], [5.793, 4.452, 14.903], [0.316, 5.205, 16.558], [6.397, 8.738, 15.014], [9.107, 1.537, 15.384]]}, "structure_after_r2SCAN": {"cell_angstrom": [10.5, 10.5, 29.0], "elements": "O O O O O Si Si O O O O O O O Si O O Si O O O Si Si Si Si O O Si O O O Si O Si O O O O O O O Si O O O Si O Si O O Si Si O O Si O Si O O Si Si O O O Si O Si O O Si O Si Hf Hf Hf Hf Hf O O O O Hf O O Hf O Hf Hf Hf O O O O Hf O Hf O O O O O O O O O O O O O O O Hf Hf O Hf O Hf O O O Hf O Hf O O O O Hf O Hf O Hf Hf Hf O O O O O O O O O Hf O O O Sr La O Sr La O O O O Sr Sr O O La La", "tags": "111011110011111000011110100010110000011011011000010000010010110001100001212121212122212122111222111222212211211212212212111122111111212212212211111111111111111111", "positions_angstrom": [[3.132, 0.573, 11.798], [2.582, 8.814, 10.804], [2.139, 4.752, 9.95], [6.349, 4.383, 5.629], [6.855, 8.942, 9.111], [3.03, 9.442, 12.324], [1.727, 3.826, 11.223], [4.967, 7.553, 11.164], [3.03, 7.819, 5.981], [0.044, 4.913, 8.36], [10.254, 0.264, 9.908], [6.08, 2.954, 12.498], [8.358, 9.832, 11.403], [5.72, 5.174, 11.248], [6.482, 3.37, 14.059], [4.617, 9.996, 6.15], [5.6, 1.878, 5.635], [1.66, 4.864, 8.416], [2.139, 3.711, 7.384], [1.95, 9.165, 13.49], [7.564, 7.228, 11.275], [6.563, 3.807, 11.226], [2.496, 9.253, 9.22], [7.954, 4.515, 5.893], [6.139, 6.665, 10.631], [3.749, 8.804, 8.33], [10.024, 2.492, 7.315], [2.183, 3.877, 5.763], [6.523, 2.939, 9.848], [4.959, 3.397, 7.709], [8.037, 3.766, 14.151], [9.302, 3.336, 11.189], [3.728, 3.622, 5.333], [8.817, 10.15, 6.03], [9.662, 0.844, 5.298], [1.021, 2.878, 5.167], [1.15, 9.013, 8.328], [8.937, 1.889, 11.796], [6.399, 6.357, 9.067], [2.187, 6.271, 7.821], [0.149, 4.103, 11.693], [2.852, 1.358, 10.4], [5.723, 0.973, 8.108], [9.61, 8.282, 9.722], [2.598, 0.369, 9.194], [6.803, 7.678, 8.18], [1.872, 5.429, 5.354], [10.202, 9.527, 8.812], [5.679, 7.827, 7.011], [4.192, 2.154, 9.979], [5.149, 3.364, 6.081], [10.038, 2.383, 5.687], [9.385, 9.998, 7.531], [8.171, 4.303, 7.509], [5.798, 0.552, 6.526], [2.754, 3.85, 12.401], [9.48, 3.697, 8.257], [8.848, 3.365, 5.147], [8.09, 4.347, 11.449], [4.233, 8.568, 6.816], [8.835, 8.23, 11.154], [9.318, 2.996, 9.644], [7.244, 10.468, 6.146], [8.555, 5.945, 5.377], [9.135, 7.288, 6.096], [1.574, 2.307, 10.626], [5.353, 2.376, 8.872], [8.223, 7.359, 7.455], [0.26, 7.228, 6.274], [1.817, 6.752, 6.309], [8.934, 8.699, 5.295], [9.591, 0.439, 11.392], [0.619, 1.619, 22.946], [8.867, 5.124, 19.293], [3.214, 3.37, 21.861], [10.164, 9.28, 14.004], [8.462, 6.87, 21.838], [8.274, 3.258, 19.687], [2.097, 5.118, 21.566], [0.177, 5.467, 18.8], [7.342, 5.12, 21.553], [1.562, 4.149, 15.974], [4.584, 3.374, 23.334], [7.027, 10.364, 23.371], [5.879, 1.618, 22.957], [8.482, 10.332, 19.599], [3.215, 6.871, 21.858], [4.816, 1.922, 16.384], [8.46, 10.369, 21.837], [1.771, 3.367, 23.382], [10.28, 7.67, 15.098], [2.548, 6.896, 19.744], [4.657, 7.174, 15.093], [5.879, 5.119, 22.954], [9.829, 3.369, 23.313], [0.623, 5.117, 22.948], [8.516, 1.268, 17.387], [0.417, 2.98, 14.758], [0.157, 8.198, 17.915], [4.624, 1.626, 21.376], [4.624, 8.62, 21.374], [7.028, 6.87, 23.369], [1.77, 6.87, 23.375], [3.056, 10.215, 19.76], [7.343, 8.619, 21.55], [9.871, 1.623, 21.356], [0.018, 10.437, 15.769], [1.324, 3.088, 17.841], [9.872, 8.623, 21.358], [2.839, 5.38, 17.254], [6.02, 2.618, 17.795], [5.88, 8.617, 22.953], [9.238, 6.94, 16.694], [7.027, 3.371, 23.371], [0.623, 8.62, 22.946], [8.206, 6.976, 19.757], [3.212, 10.373, 21.857], [4.583, 10.373, 23.329], [7.989, 5.499, 17.574], [1.768, 10.37, 23.378], [4.413, 9.787, 18.16], [2.819, 8.691, 17.73], [7.315, 1.613, 18.969], [5.629, 8.064, 18.131], [9.83, 6.871, 23.312], [4.583, 6.871, 23.334], [0.723, 10.656, 18.889], [7.208, 8.702, 19.218], [5.063, 10.388, 16.284], [1.638, 8.674, 19.292], [3.257, 2.817, 15.546], [2.084, 5.054, 19.038], [8.46, 3.37, 21.838], [2.113, 1.7, 19.052], [2.096, 1.622, 21.563], [9.871, 5.118, 21.36], [2.112, 5.494, 14.468], [2.098, 8.623, 21.565], [4.622, 5.124, 21.375], [3.522, 1.201, 17.795], [9.827, 10.375, 23.311], [7.343, 1.619, 21.56], [8.33, 9.998, 14.243], [9.757, 10.122, 17.669], [4.515, 9.327, 12.939], [8.216, 8.761, 17.471], [7.559, 7.057, 15.498], [-0.652, 5.547, 13.76], [5.772, 5.926, 16.673], [0.13, 0.281, 12.595], [5.81, 9.907, 10.846], [3.978, 5.78, 13.255], [9.773, 7.892, 12.418], [6.03, 10.486, 19.185], [6.28, 1.987, 14.895], [2.965, 3.39, 19.784], [2.075, 1.619, 13.822], [2.181, 7.532, 15.811], [5.518, 4.542, 14.599], [-0.081, 5.36, 16.152], [6.241, 8.956, 14.805], [8.946, 1.794, 15.112]]}, "run_times": ["melt and quench of 2 cells with the learned potential PET-MAD, 64 runs (162 atoms): 2,197 to 5,242 s each on 4 vCPUs (AMD EPYC, Intel Xeon).", "r²SCAN relaxation, 128 runs (162 atoms): 117 to 1,333 s each on 16 vCPUs (AMD EPYC, Intel Xeon).", "HSE06 single point, 4 runs (162 atoms): 443 to 691 s each on 16 vCPUs (AMD EPYC)."]}